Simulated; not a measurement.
{"formula": "CaZn7O8", "space_group": "P3m1", "property": "dielectric response", "method": {"name": "r²SCAN perturbation theory, at 0 K", "program": "dft", "known_error": "In our tests against measurements, in r²SCAN, electronic permittivities of main-group and closed-shell compounds were typically 4% too high (65 crystals), and static ones under 20 were 4% off (85, mostly measured at room temperature)."}, "notes": ["The indices and the reflectance, at normal incidence, hold well below the gap and above the vibrations, and the polarisability is by Clausius and Mossotti's relation. A single permittivity is a mean over directions, and the single index and the reflectance follow from the mean electronic permittivity. The principal indices are listed lowest first, and the birefringence is their spread.", "Tensors have x along a and y in the plane of a and b, and a Born tensor is that of the atom at its site's listed position, with a row for each direction of the field. An element's sites are numbered in the structure's order.", "The listed frequencies are harmonic, at Γ and transverse, with each degenerate set given once. Stability away from Γ wasn't calculated.", "The static permittivity is for a cell that keeps its shape, so it leaves out any part from a piezoelectric strain.", "The remaining notes are on the crystal's structure and ground state.", "The gap of an oxide of Zn, Cd, In or tetravalent Sn in r²SCAN is often half the real one."], "caution": "Some of these results are doubtful; see the notes after them.", "values": {"static_permittivity": 8.97, "electronic_permittivity": 4.16, "ionic_permittivity": 4.81, "refractive_index": 2.04, "principal_refractive_indices": [2.036, 2.04, 2.04], "birefringence": 0.004, "reflectance_below_the_gap": 0.117, "electronic_polarisability_Å3_per_formula_unit": 24.3, "static_permittivity_tensor": [[8.77, 0, 0], [0, 8.77, 0], [0, 0, 9.35]], "electronic_permittivity_tensor": [[4.16, 0, 0], [0, 4.16, 0], [0, 0, 4.14]], "born_charges_e": [{"site": "Ca", "mean": 2.27}, {"site": "Zn1", "mean": 2.14, "tensor": [[2.13, 0, 0], [0, 2.13, 0], [0, 0, 2.16]]}, {"site": "Zn2", "mean": 2.06, "tensor": [[2.1, -0.15, -0.02], [-0.15, 1.93, 0.01], [-0.03, 0.02, 2.15]]}, {"site": "Zn3", "mean": 2.09, "tensor": [[2.13, -0.02, 0], [-0.02, 2.1, 0], [0.08, -0.04, 2.02]]}, {"site": "O1", "mean": -2.12, "tensor": [[-2.23, 0, 0], [0, -2.23, 0], [0, 0, -1.9]]}, {"site": "O2", "mean": -2.15, "tensor": [[-2.16, 0, 0], [0, -2.16, 0], [0, 0, -2.15]]}, {"site": "O3", "mean": -2.14, "tensor": [[-2.13, 0.02, 0], [0.02, -2.11, 0], [-0.02, 0.01, -2.16]]}, {"site": "O4", "mean": -2.06, "tensor": [[-1.97, -0.08, 0.07], [-0.08, -2.06, -0.04], [0.01, 0, -2.13]]}], "infrared_active_frequencies_cm-1": [84, 96, 124, 132, 139, 171, 185, 225, 230, 244, 270, 276, 362, 374, 381, 406, 425, 440, 454, 479, 490, 513, 520, 532, 553, 558], "permittivity_that_each_adds": [0.0, 0.0, 0.01, 0.0, 0.0, 0.0, 0.0, 0.01, 0.0, 0.0, 0.0, 0.0, 1.48, 2.51, 0.15, 0.11, 0.01, 0.18, 0.08, 0.14, 0.06, 0.0, 0.0, 0.01, 0.0, 0.03], "other_optical_frequencies_cm-1": [90, 136, 402, 485], "highest_polar_longitudinal_frequency_cm-1": 586}, "structure": {"cell": {"a": 6.603, "c": 5.249}, "sites": [["Ca", "1a", 0, 0, 0], ["Zn", "1b", "1/3", "2/3", 0.4979], ["Zn", "3d", 0.5001, 0.4999, 0.9969], ["Zn", "3d", 0.8285, 0.1715, 0.5015], ["O", "1a", 0, 0, 0.4311], ["O", "1b", "1/3", "2/3", 0.88], ["O", "3d", 0.4987, 0.5013, 0.3769], ["O", "3d", 0.8196, 0.1804, 0.8735]], "relaxed_in": "r²SCAN", "starting_structure": "a calculated one, made by putting other elements into a structure from the Materials Project or the Crystallography Open Database and relaxing it with the learned potential PET-OMat"}, "ground_state": {"method": "r²SCAN", "program": "dft", "energy_above_hull_meV_per_atom": 39, "magnetic_order": "none"}, "notes_on_the_results": {"notes": ["The k-mesh may be coarse for the vibrations. It wasn't refined further, since a small error in their forces would change the static permittivity by under 4%.", "Of the 4.81 that the ions add to the mean permittivity, 2.51 comes from the vibration at 374 cm⁻¹ (kinetic energy 82% O and 18% Zn) and 1.48 from that at 362 cm⁻¹ (80% O and 13% Zn). The polar vibrations' mean frequency, weighted by what each adds and taken over inverse squares, is 378 cm⁻¹. That leaves out those under 362 cm⁻¹, which together add only 0.04.", "The lowest optical vibration's kinetic energy is 73% Zn, 16% O and 11% Ca, and the highest one's 96% O."]}, "run_times": {"this_property": ["r²SCAN DFPT Γ-point phonons, permittivity and Born charges with their ground state (16 atoms, 80 k-points, further k-points of its own for the field's response): 1.7 min on 16 vCPUs (AMD EPYC)."]}}